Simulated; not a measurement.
{"formula": "TaNb2B6", "space_group": "P6/mmm", "property": "electric field gradients and quadrupole couplings", "method": {"name": "r²SCAN", "program": "dft", "known_error": "In our tests on 74 crystals, 83 quadrupole couplings of various elements lay typically 10% from the measured ones, and within 25% four times in five, though small ones can be far off."}, "notes": ["The gradients are for atoms at rest. Vzz is the tensor's principal value of largest size. A coupling is the size of eQVzz/h, for the isotope's tabulated quadrupole moment Q (Stone, IAEA, INDC(NDS)-0833, 2021).", "Spin–orbit coupling is left out, which can move the gradients at and beside Ta. In our tests it moved some heavy elements' by next to nothing, and Bi's in Bi₂Se₃ by over half."], "caution": "Some of these results are doubtful; see the notes after them.", "values": {"sites": {"Ta": {"Vzz_1e21_V_per_m2": 10.7, "asymmetry": 0.0, "isotope": "181Ta", "quadrupole_coupling_size_MHz": 822, "highest_NQR_line_MHz": 176}, "Nb": {"Vzz_1e21_V_per_m2": 4.45, "asymmetry": 0.0, "isotope": "93Nb", "quadrupole_coupling_size_MHz": 34.4, "highest_NQR_line_MHz": 5.74}, "B": {"Vzz_1e21_V_per_m2": 0.06, "asymmetry": 0.41, "Vzz_axis": "along c", "isotope": "11B", "quadrupole_coupling_size_MHz": 0.063, "highest_NQR_line_MHz": 0.033}}}, "structure": {"cell": {"a": 5.366, "c": 3.318}, "sites": [["Ta", "1a", 0, 0, 0], ["Nb", "2c", "1/3", "2/3", 0], ["B", "6k", 0.3325, 0, 0.5]], "relaxed_in": "r²SCAN", "starting_structure": "a calculated one from the Alexandria database"}, "ground_state": {"method": "r²SCAN", "program": "dft", "energy_above_hull_meV_per_atom": 23, "magnetic_order": "none"}, "notes_on_the_results": {"notes": ["By Löwdin's projections, B's p orbital along the axis of Vzz holds 0.91 electrons, and the two across it 0.85 each on average. These counts move charge from anions to cations, so they compare only between sites with like neighbours, and to about 0.03 electron. In our tests an imbalance of under 0.2 electron followed the gradient poorly.", "At Ta and Nb, a coarser mesh of k-points may change the gradient by up to a quarter, or by 0.04 × 10²¹ V/m² where it is small."]}, "run_times": {"this_property": ["r²SCAN single point with electric field gradients (9 atoms, 5,625 k-points): 8 s on 16 vCPUs (Intel Xeon).", "r²SCAN single point with electric field gradients (9 atoms, 2,736 k-points): 10 s on 4 vCPUs (AMD EPYC).", "r²SCAN single point (9 atoms, 1,215 k-points): 8 s on 4 vCPUs (AMD EPYC).", "Together these used 3.3 vCPU-minutes."]}}